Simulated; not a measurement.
{"material": "MgS/In₀.₃₁₂₅Ga₀.₆₈₇₅P on GaAs(110)", "family": "junctions between semiconductors of different families", "design": {"substrate": "GaAs", "face": "110", "first": "MgS", "second": "In0.3125Ga0.6875P"}, "junction": "MgS/In₀.₃₁₂₅Ga₀.₆₈₇₅P on GaAs(110)", "substrate": "GaAs", "face": "110", "method": "VASP. Each layer is strained to the substrate's lattice and relaxed in r²SCAN+rVV10. Its band edges are HSE06's, plus the shift that spin–orbit coupling gives the valence edge in r²SCAN. A superlattice of the two, relaxed in r²SCAN, lines them up. An alloy's conduction edge is the centre of its lowest unfolded valley. Its valence edge comes from the centre of its cell's three top levels, split again by the standard three-band formula, with its parents' calculated splitting under this strain and the cell's own strength of spin–orbit coupling.", "check_against_measurements": {"summary": "Against 14 measured junctions between families, the barrier for holes missed by 0.38 eV on average and by up to 0.75. Ten have germanium or its tin alloy as one side, six of them from one laboratory, and all ten steps came out too large in size. Only two join a III–V to a II–VI, and both came out about 0.2 eV too small. The other two, with silicon and copper chloride, came out 0.6 eV too small, and silicon-rich layers were left out of these rules after that was seen. Ten were measured on (001), where the offset depends on the interface's make-up, and all were calculated on (110). Barriers for electrons missed by 0.34 on average, their changes were no better than predicting none, and the gaps weren't scored.", "properties": {"barrier for holes": {"bar": "missed, with values 0.38 eV off on average against a bar of 0.34, though its error in a change is 0.17 where predicting no change has 0.49", "least_change_taken_as_resolved": "0.65 eV"}}, "failed": {"barrier for electrons": "an error in a change of 0.34 eV, against a bar of 0.17 and 0.33 for predicting no change"}}, "limits": "The atoms are at rest and the interfaces abrupt. Each layer is taken as coherent and uniform, whether or not it could be grown so. This method's gaps are mostly too small, by up to about 0.3 eV in cubic III–V compounds, 0.5 in cubic II–VI ones and 0.9 in ZnO, so it can close a narrow gap that is really open. Real interfaces between families mix and dope each other, which is left out. Against the centre of the top levels in cells of 256 atoms, in r²SCAN without spin–orbit coupling, an alloy's valence edge was mostly within 0.04 eV, but up to 0.12 too low in alloys of very unlike anions, whose highest, partly localised level lay up to 0.18 above it. The small cell also mixes the valleys, so the conduction edge can lie 0.3 eV above the cell's lowest level, and is then uncertain by about 0.1.", "definition": "A barrier is the step in energy that a carrier meets in passing from the first layer into the second, as the mean of the superlattice's two interfaces. For electrons it is the second layer's conduction edge less the first's, and for holes the first layer's valence edge less the second's.", "barriers_eV": {"HSE06": {"electrons": -0.402, "holes": -2.22}, "HSE06 with spin–orbit coupling": {"electrons": -0.402, "holes": -2.205}}, "alignment_as_calculated": "of type I, with both carriers in the second layer, though its smaller barrier is near enough to zero for the method's error to change the type", "first_layer": {"material": "MgS", "cell": "four atoms", "unstrained_a_by_Vegards_law_A": 5.647, "mean_strain_in_plane_percent": 0.07, "strain_along_growth_axis_percent": -0.15, "mean_tensile_stress_in_plane_GPa": -0.1, "mean_bond_lengths_A": {"Mg–S": 2.445}, "band_gap_eV": {"HSE06": 4.554, "HSE06 with spin–orbit coupling": 4.532}, "HSE06_valleys_above_conduction_edge_eV": {"Γ": [0.0], "X": [0.29, 0.29, 0.29], "Δ": [0.49, 0.49, 0.5], "L": [1.71, 1.71, 1.72, 1.72]}, "r2SCAN_splitting_of_top_two_valence_bands_eV": 0.009, "structure_before_relaxing": {"cell_A": [[3.996, 0.0, 0.0], [0.0, 5.651, 0.0], [0.0, 0.0, 3.991]], "symbols": ["Mg", "S", "Mg", "S"], "positions_A": [[0.0, 0.0, 0.998], [0.0, 1.413, 2.994], [1.998, 2.826, 2.994], [1.998, 4.238, 0.998]]}, "structure_after_relaxing": {"cell_A": [[3.996, 0.0, 0.0], [0.0, 5.651, 0.0], [0.0, 0.0, 3.987]], "symbols": ["Mg", "S", "Mg", "S"], "positions_A": [[-0.0, -0.001, 0.997], [0.0, 1.414, 2.99], [1.998, 2.824, 2.99], [1.998, 4.239, 0.997]]}}, "second_layer": {"material": "In0.3125Ga0.6875P", "cell": "one special quasirandom structure of 32 atoms", "unstrained_a_by_Vegards_law_A": 5.576, "mean_strain_in_plane_percent": 1.35, "strain_along_growth_axis_percent": -0.78, "mean_tensile_stress_in_plane_GPa": 2.2, "mean_bond_lengths_A": {"Ga–P": 2.389, "In–P": 2.527}, "band_gap_eV": {"HSE06": 1.932, "HSE06 with spin–orbit coupling": 1.924}, "HSE06_valleys_above_conduction_edge_eV": {"Γ": [0.0], "L": [0.15, 0.13, 0.32, 0.31], "X": [0.26, 0.26, 0.22], "Δ": [0.25, 0.25, 0.22]}, "splitting_of_top_two_valence_bands_from_its_parents_under_this_strain_eV": 0.122, "small_cells_own_highest_level_above_the_valence_edge_eV": 0.019, "structure_before_relaxing": {"cell_A": [[7.992, 0.0, 0.0], [0.0, 11.302, 0.0], [0.0, 0.0, 7.823]], "symbols": ["In", "P", "Ga", "P", "In", "P", "In", "P", "Ga", "P", "In", "P", "Ga", "P", "Ga", "P", "In", "P", "Ga", "P", "Ga", "P", "Ga", "P", "Ga", "P", "Ga", "P", "Ga", "P", "Ga", "P"], "positions_A": [[0.0, 0.0, 0.978], [0.0, 1.413, 2.934], [1.998, 2.826, 2.934], [1.998, 4.238, 0.978], [0.0, 0.0, 4.889], [0.0, 1.413, 6.845], [1.998, 2.826, 6.845], [1.998, 4.238, 4.889], [0.0, 5.651, 0.978], [0.0, 7.064, 2.934], [1.998, 8.476, 2.934], [1.998, 9.889, 0.978], [0.0, 5.651, 4.889], [0.0, 7.064, 6.845], [1.998, 8.476, 6.845], [1.998, 9.889, 4.889], [3.996, 0.0, 0.978], [3.996, 1.413, 2.934], [5.994, 2.826, 2.934], [5.994, 4.238, 0.978], [3.996, 0.0, 4.889], [3.996, 1.413, 6.845], [5.994, 2.826, 6.845], [5.994, 4.238, 4.889], [3.996, 5.651, 0.978], [3.996, 7.064, 2.934], [5.994, 8.476, 2.934], [5.994, 9.889, 0.978], [3.996, 5.651, 4.889], [3.996, 7.064, 6.845], [5.994, 8.476, 6.845], [5.994, 9.889, 4.889]]}, "structure_after_relaxing": {"cell_A": [[7.992, 0.0, 0.0], [0.0, 11.302, 0.0], [0.0, 0.0, 7.824]], "symbols": ["In", "P", "Ga", "P", "In", "P", "In", "P", "Ga", "P", "In", "P", "Ga", "P", "Ga", "P", "In", "P", "Ga", "P", "Ga", "P", "Ga", "P", "Ga", "P", "Ga", "P", "Ga", "P", "Ga", "P"], "positions_A": [[-0.04, -0.011, 0.988], [0.005, 1.605, 2.936], [2.014, 2.915, 2.952], [2.008, 4.358, 1.065], [-0.03, -0.011, 4.882], [-0.109, 1.535, 6.848], [2.02, 2.886, 6.833], [1.999, 4.38, 4.806], [-0.037, 5.646, 0.976], [-0.108, 6.984, 2.947], [2.012, 8.386, 2.955], [1.994, 9.806, 0.884], [-0.034, 5.643, 4.89], [-0.0, 7.043, 6.828], [2.016, 8.403, 6.823], [2.1, 9.902, 4.979], [4.031, -0.015, 0.987], [3.996, 1.513, 3.024], [5.98, 2.899, 2.95], [5.974, 4.251, 0.963], [4.038, -0.002, 4.888], [4.11, 1.441, 6.757], [5.976, 2.891, 6.83], [5.99, 4.272, 4.905], [4.024, 5.642, 0.976], [4.101, 6.96, 2.936], [5.975, 8.38, 2.951], [5.992, 9.692, 0.991], [4.027, 5.642, 4.891], [3.995, 7.02, 6.842], [5.976, 8.387, 6.827], [5.904, 9.785, 4.873]]}}, "superlattice_before_relaxing": {"cell_A": [[7.992, 0.0, 0.0], [0.0, 11.302, 0.0], [0.0, 0.0, 31.596]], "symbols": ["Mg", "S", "Mg", "S", "Mg", "S", "Mg", "S", "Mg", "S", "Mg", "S", "Mg", "S", "Mg", "S", "Mg", "S", "Mg", "S", "Mg", "S", "Mg", "S", "Mg", "S", "Mg", "S", "Mg", "S", "Mg", "S", "Mg", "S", "Mg", "S", "Mg", "S", "Mg", "S", "Mg", "S", "Mg", "S", "Mg", "S", "Mg", "S", "Mg", "S", "Mg", "S", "Mg", "S", "Mg", "S", "Mg", "S", "Mg", "S", "Mg", "S", "Mg", "S", "In", "P", "Ga", "P", "In", "P", "In", "P", "Ga", "P", "In", "P", "Ga", "P", "Ga", "P", "In", "P", "Ga", "P", "Ga", "P", "Ga", "P", "Ga", "P", "Ga", "P", "Ga", "P", "Ga", "P", "In", "P", "Ga", "P", "In", "P", "In", "P", "Ga", "P", "In", "P", "Ga", "P", "Ga", "P", "In", "P", "Ga", "P", "Ga", "P", "Ga", "P", "Ga", "P", "Ga", "P", "Ga", "P", "Ga", "P"], "positions_A": [[0.0, 11.301, 0.997], [0.0, 1.414, 2.99], [1.998, 2.824, 2.99], [1.998, 4.239, 0.997], [0.0, 11.301, 4.984], [0.0, 1.414, 6.977], [1.998, 2.824, 6.977], [1.998, 4.239, 4.984], [0.0, 11.301, 8.971], [0.0, 1.414, 10.964], [1.998, 2.824, 10.964], [1.998, 4.239, 8.971], [0.0, 11.301, 12.958], [0.0, 1.414, 14.951], [1.998, 2.824, 14.951], [1.998, 4.239, 12.958], [0.0, 5.65, 0.997], [0.0, 7.065, 2.99], [1.998, 8.475, 2.99], [1.998, 9.89, 0.997], [0.0, 5.65, 4.984], [0.0, 7.065, 6.977], [1.998, 8.475, 6.977], [1.998, 9.89, 4.984], [0.0, 5.65, 8.971], [0.0, 7.065, 10.964], [1.998, 8.475, 10.964], [1.998, 9.89, 8.971], [0.0, 5.65, 12.958], [0.0, 7.065, 14.951], [1.998, 8.475, 14.951], [1.998, 9.89, 12.958], [3.996, 11.301, 0.997], [3.996, 1.414, 2.99], [5.994, 2.824, 2.99], [5.994, 4.239, 0.997], [3.996, 11.301, 4.984], [3.996, 1.414, 6.977], [5.994, 2.824, 6.977], [5.994, 4.239, 4.984], [3.996, 11.301, 8.971], [3.996, 1.414, 10.964], [5.994, 2.824, 10.964], [5.994, 4.239, 8.971], [3.996, 11.301, 12.958], [3.996, 1.414, 14.951], [5.994, 2.824, 14.951], [5.994, 4.239, 12.958], [3.996, 5.65, 0.997], [3.996, 7.065, 2.99], [5.994, 8.475, 2.99], [5.994, 9.89, 0.997], [3.996, 5.65, 4.984], [3.996, 7.065, 6.977], [5.994, 8.475, 6.977], [5.994, 9.89, 4.984], [3.996, 5.65, 8.971], [3.996, 7.065, 10.964], [5.994, 8.475, 10.964], [5.994, 9.89, 8.971], [3.996, 5.65, 12.958], [3.996, 7.065, 14.951], [5.994, 8.475, 14.951], [5.994, 9.89, 12.958], [7.952, 11.291, 16.936], [0.005, 1.605, 18.884], [2.014, 2.915, 18.9], [2.008, 4.358, 17.013], [7.962, 11.291, 20.83], [7.883, 1.535, 22.796], [2.02, 2.886, 22.781], [1.999, 4.38, 20.754], [7.955, 5.646, 16.924], [7.884, 6.984, 18.895], [2.012, 8.386, 18.903], [1.994, 9.806, 16.832], [7.958, 5.643, 20.838], [7.992, 7.043, 22.775], [2.016, 8.403, 22.771], [2.1, 9.902, 20.927], [4.031, 11.287, 16.934], [3.996, 1.513, 18.972], [5.98, 2.899, 18.898], [5.974, 4.251, 16.911], [4.038, 11.3, 20.836], [4.11, 1.441, 22.705], [5.976, 2.891, 22.778], [5.99, 4.272, 20.853], [4.024, 5.642, 16.924], [4.101, 6.96, 18.883], [5.975, 8.38, 18.899], [5.992, 9.692, 16.939], [4.027, 5.642, 20.839], [3.995, 7.02, 22.79], [5.976, 8.387, 22.775], [5.904, 9.785, 20.821], [7.952, 11.291, 24.76], [0.005, 1.605, 26.708], [2.014, 2.915, 26.724], [2.008, 4.358, 24.837], [7.962, 11.291, 28.654], [7.883, 1.535, 30.62], [2.02, 2.886, 30.605], [1.999, 4.38, 28.578], [7.955, 5.646, 24.748], [7.884, 6.984, 26.719], [2.012, 8.386, 26.727], [1.994, 9.806, 24.656], [7.958, 5.643, 28.662], [7.992, 7.043, 30.6], [2.016, 8.403, 30.595], [2.1, 9.902, 28.751], [4.031, 11.287, 24.759], [3.996, 1.513, 26.796], [5.98, 2.899, 26.722], [5.974, 4.251, 24.735], [4.038, 11.3, 28.66], [4.11, 1.441, 30.529], [5.976, 2.891, 30.602], [5.99, 4.272, 28.677], [4.024, 5.642, 24.748], [4.101, 6.96, 26.708], [5.975, 8.38, 26.723], [5.992, 9.692, 24.763], [4.027, 5.642, 28.663], [3.995, 7.02, 30.614], [5.976, 8.387, 30.599], [5.904, 9.785, 28.645]]}, "superlattice_after_relaxing": {"cell_A": [[7.992, 0.0, 0.0], [0.0, 11.302, 0.0], [0.0, 0.0, 31.596]], "symbols": ["Mg", "S", "Mg", "S", "Mg", "S", "Mg", "S", "Mg", "S", "Mg", "S", "Mg", "S", "Mg", "S", "Mg", "S", "Mg", "S", "Mg", "S", "Mg", "S", "Mg", "S", "Mg", "S", "Mg", "S", "Mg", "S", "Mg", "S", "Mg", "S", "Mg", "S", "Mg", "S", "Mg", "S", "Mg", "S", "Mg", "S", "Mg", "S", "Mg", "S", "Mg", "S", "Mg", "S", "Mg", "S", "Mg", "S", "Mg", "S", "Mg", "S", "Mg", "S", "In", "P", "Ga", "P", "In", "P", "In", "P", "Ga", "P", "In", "P", "Ga", "P", "Ga", "P", "In", "P", "Ga", "P", "Ga", "P", "Ga", "P", "Ga", "P", "Ga", "P", "Ga", "P", "Ga", "P", "In", "P", "Ga", "P", "In", "P", "In", "P", "Ga", "P", "In", "P", "Ga", "P", "Ga", "P", "In", "P", "Ga", "P", "Ga", "P", "Ga", "P", "Ga", "P", "Ga", "P", "Ga", "P", "Ga", "P"], "positions_A": [[-0.018, 11.18, 1.04], [-0.002, 1.294, 3.032], [1.995, 2.704, 3.011], [2.002, 4.247, 1.105], [-0.002, 11.189, 5.009], [-0.004, 1.315, 6.98], [1.996, 2.719, 6.976], [1.996, 4.132, 4.991], [-0.004, 11.188, 8.953], [-0.004, 1.297, 10.939], [1.996, 2.705, 10.933], [1.996, 4.139, 8.959], [-0.002, 11.164, 12.915], [-0.01, 1.406, 14.812], [1.996, 2.82, 14.924], [1.997, 4.155, 12.889], [-0.016, 5.643, 0.961], [-0.008, 6.966, 3.013], [1.994, 8.356, 2.975], [2.0, 9.757, 0.952], [-0.005, 5.535, 4.986], [-0.004, 6.958, 6.973], [1.996, 8.363, 6.95], [1.996, 9.784, 4.96], [-0.004, 5.546, 8.969], [-0.004, 6.964, 10.965], [1.996, 8.364, 10.916], [1.996, 9.784, 8.934], [-0.003, 5.536, 12.951], [-0.006, 6.881, 15.015], [1.994, 8.327, 14.903], [1.996, 9.754, 12.911], [4.017, 11.186, 0.986], [3.995, 1.293, 2.988], [5.994, 2.705, 2.943], [5.982, 4.177, 0.954], [3.994, 11.194, 4.983], [3.994, 1.311, 6.968], [5.991, 2.723, 6.947], [5.991, 4.124, 4.942], [3.994, 11.191, 8.952], [3.994, 1.293, 10.949], [5.99, 2.707, 10.923], [5.991, 4.135, 8.941], [3.993, 11.169, 12.938], [4.002, 1.402, 14.854], [5.992, 2.823, 14.912], [5.99, 4.159, 12.88], [4.007, 5.638, 1.001], [4.0, 6.976, 3.033], [5.994, 8.36, 2.977], [5.994, 9.718, 0.927], [3.996, 5.535, 4.995], [3.995, 6.958, 6.978], [5.991, 8.368, 6.957], [5.991, 9.786, 4.963], [3.995, 5.545, 8.97], [3.994, 6.965, 10.961], [5.991, 8.369, 10.944], [5.991, 9.781, 8.951], [3.993, 5.538, 12.945], [3.999, 6.894, 14.998], [5.995, 8.338, 14.96], [5.991, 9.753, 12.954], [7.972, 11.365, 16.988], [0.003, 1.732, 18.878], [2.014, 3.037, 18.907], [2.004, 4.344, 16.942], [7.962, 11.398, 20.824], [7.883, 1.641, 22.801], [2.02, 2.994, 22.791], [1.999, 4.497, 20.765], [7.971, 5.612, 17.062], [7.894, 7.109, 18.903], [2.014, 8.528, 18.893], [1.994, 9.919, 16.806], [7.963, 5.769, 20.851], [7.994, 7.165, 22.787], [2.018, 8.522, 22.793], [2.101, 10.013, 20.944], [4.009, 11.356, 17.035], [3.997, 1.645, 19.003], [5.98, 3.023, 18.948], [5.986, 4.3, 16.957], [4.04, 11.407, 20.855], [4.113, 1.555, 22.721], [5.981, 3.005, 22.803], [5.993, 4.398, 20.89], [4.014, 5.613, 17.031], [4.093, 7.081, 18.877], [5.976, 8.514, 18.903], [5.993, 9.834, 16.961], [4.024, 5.766, 20.844], [3.995, 7.139, 22.798], [5.977, 8.502, 22.795], [5.904, 9.89, 20.845], [7.955, 11.409, 24.784], [0.006, 1.728, 26.737], [2.013, 3.043, 26.745], [2.009, 4.472, 24.848], [7.961, 11.442, 28.712], [7.887, 1.542, 30.79], [2.02, 2.854, 30.553], [2.002, 4.485, 28.627], [7.959, 5.76, 24.747], [7.887, 7.089, 26.714], [2.012, 8.5, 26.758], [1.996, 9.921, 24.684], [7.963, 5.768, 28.665], [7.998, 7.2, 30.552], [2.026, 8.483, 30.511], [2.101, 10.059, 28.762], [4.03, 11.405, 24.781], [3.997, 1.644, 26.81], [5.984, 3.023, 26.743], [5.978, 4.369, 24.754], [4.04, 11.449, 28.681], [4.118, 1.454, 30.637], [5.989, 2.869, 30.549], [5.998, 4.375, 28.715], [4.024, 5.756, 24.749], [4.101, 7.066, 26.709], [5.978, 8.49, 26.725], [5.993, 9.81, 24.776], [4.032, 5.76, 28.671], [4.0, 7.153, 30.584], [5.977, 8.465, 30.469], [5.905, 9.943, 28.615]]}, "run_times": ["r²SCAN+rVV10 relaxation of a strained layer in VASP, 2 runs (4 to 32 atoms): 64 to 1,006 s each on 16 vCPUs (AMD EPYC, Intel Xeon).", "r²SCAN and HSE06 levels of a strained layer in VASP, 2 runs (4 to 32 atoms): 69 to 2,065 s each on 16 vCPUs (AMD EPYC, Intel Xeon).", "r²SCAN levels of a strained layer, without and with spin–orbit coupling, in VASP, 2 runs (4 to 32 atoms): 46 to 454 s each on 16 vCPUs (AMD EPYC).", "r²SCAN relaxation of the superlattice in VASP (128 atoms): 3,451 s on 60 vCPUs (Intel Xeon)."]}